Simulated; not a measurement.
{"formula": "Ta2RuB2", "space_group": "P4/mbm", "property": "orbital make-up of the electronic states", "method": {"name": "r²SCAN, with Löwdin's projections of the states", "program": "our DFT code", "known_error": "In our tests on 61 crystals, our DFT code and VASP agreed within 0.05 eV on a centre and 1 point on a share nine times in ten, but another choice of orbitals often changes a share by 10 to 60% of itself, and typically moves a centre by 0.1 eV, or by 0.3 for an early metal's d and 0.7 for a metal's p."}, "notes": ["Our DFT code projects the states on free atoms' orbitals, made orthogonal by Löwdin's method, and our own script averages over energy, so counts and shares are approximate.", "A shell's centre is the mean energy of the middle 80% of its filled states, over all its element's atoms, and its marks are the means around their 10% and 90% points. Its count includes its share of the bonds, so a formally empty shell has one too.", "Energies are from the Fermi level, and states are counted down to −12 eV, or −17 for Ta 5d and B 2p. A shell may have gaps between its marks, so its centre is a mean and needn't be a level. Weight in a distant band can pull a mark far out, and the centre too.", "Densities of states are of both spins, and are converged to about 5%, except beside narrow peaks and in dips. Those at the Fermi level are averaged over about 0.1 eV, so beside a steep edge they take in its tail.", "The rest of the states lies in shells that aren't named, such as most elements' outer s, or in no orbital, as between the atoms. Most metals' empty p shells aren't projected on, so their neighbours' counts and shares take in part of that weight.", "These states are calculated without spin–orbit coupling, which would split Ta 5d."], "caution": "The crystal's structure or ground state is in some doubt; see the notes after the results.", "structure": {"cell": {"a": 5.833, "c": 3.459}, "sites": [["Ta", "4g", 0.1763, 0.6763, 0], ["Ru", "2b", 0, 0, 0.5], ["B", "4h", 0.3852, 0.8852, 0.5]], "relaxed_in": "r²SCAN", "starting_structure": "a calculated one from the Open Quantum Materials Database"}, "values": {"filled_shells": {"Ta 5d": {"electrons_per_atom": 3.8, "centre_eV": -3.83, "lower_mark_eV": -7.7, "upper_mark_eV": -1.0}, "Ru 4d": {"electrons_per_atom": 7.1, "centre_eV": -3.59, "lower_mark_eV": -6.2, "upper_mark_eV": -1.1}, "B 2p": {"electrons_per_atom": 2.6, "centre_eV": -4.51, "lower_mark_eV": -8.0, "upper_mark_eV": -2.0}}, "states_at_the_fermi_level_per_eV_per_atom": 0.35, "mean_states_per_eV_per_atom_in_ranges_from_the_fermi_level": {"−1.5 to 0 eV": 0.32, "−0.3 to 0 eV": 0.36, "0 to 0.3 eV": 0.37, "0 to 1.5 eV": 0.52}, "shares_at_the_fermi_level_percent": {"Ta 5d": 52, "Ru 4d": 32, "B 2p": 9, "the rest": 8}, "states_at_the_fermi_level_per_eV_per_atom_of_its_element": {"Ta 5d": 0.46, "Ru 4d": 0.55, "B 2p": 0.077}}, "ground_state": {"method": "r²SCAN", "program": "our DFT code", "energy_above_hull_meV_per_atom": 38, "magnetic_order": "none"}, "notes_on_the_results": {"notes": ["Within 1.5 eV of the Fermi level the density of states, per eV and atom and averaged over about 0.1 eV, is highest (0.85) at +0.80 eV. It stays above half of that from +0.28 to +1.03 eV. Within 1.5 eV of the Fermi level it is lowest (0.12) at −1.05 eV.", "The remaining notes are on the crystal's structure and ground state.", "Another structure of this formula, one built by analogy with a form of Ta₂OsB₂, in space group P4/mnc, lies 8 meV per atom below the crystal."]}, "run_times": {"this_property": ["Our DFT code, r²SCAN single point with density of states (10 atoms, 360 k-points, 2,299-point k-mesh for the density of states): 20 s on 16 vCPUs (Intel Xeon)."]}}